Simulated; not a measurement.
{"formula": "Mn2Pd7Cu2", "space_group": "Imm2", "property": "relaxed structure and formation energy", "method": {"name": "r²SCAN", "program": "dft", "known_error": "On magnetic metals in our tests, it missed measured formation enthalpies by 0.08 eV per atom and volumes by 2% on average. Its competing phases and elements may have used any of our builds. Put on one zero, their energies agreed within 0.13 meV per atom in nine of ten, but about one magnetic run in fifty ended in another state."}, "notes": ["A learned potential took the relaxation's first steps, and DFT finished it. No distortion of lower symmetry was looked for, except any that an order of spins or orbitals brings, so the crystal may be unstable against one.", "The hull is built from a list of measured and predicted phases of these elements, in the same method. Most of those were relaxed by a learned potential and then loosely by DFT, which in a few left the potential's cell as it was.", "In our tests the cohesive energies of 22 transition metals missed by 0.4 eV per atom on average, and a compound carries its elements' errors in proportion.", "The states at the Fermi level are averaged over about 0.1 eV.", "A label such as Pd1 counts that element's sites, in the structure's order.", "The formation energy is relative to antiferromagnetic δ-Mn (lower in r²SCAN than its usual form), fcc Pd (ferromagnetic in r²SCAN, unlike the real metal; the moments lower that metal by about 10 meV per Pd atom) and fcc Cu.", "Our list of phases has no other structure of this formula, so none was compared.", "r²SCAN can give a metal moments that are too large, or that the real one lacks, and can choose the wrong order."], "structure": {"cell": {"a": 4.224, "b": 11.161, "c": 6.834}, "sites": [["Mn", "4d", 0, 0.2095, 0], ["Pd", "2a", 0, 0, 0.1624], ["Pd", "4d", 0, 0.1396, 0.4937], ["Pd", "4d", 0, 0.3498, 0.7077], ["Pd", "4d", 0, 0.3621, 0.2926], ["Cu", "2a", 0, 0, 0.7906], ["Cu", "2b", 0, 0.5, 0.9908]], "relaxed_in": "r²SCAN", "before_relaxation": {"source": "a calculated one from the Alexandria database", "space_group": "Imm2", "cell": {"a": 4.247, "b": 11.231, "c": 6.94}, "sites": [["Mn", "4d", 0, 0.2088, 0], ["Pd", "2a", 0, 0, 0.1636], ["Pd", "4d", 0, 0.1397, 0.494], ["Pd", "4d", 0, 0.3478, 0.7078], ["Pd", "4d", 0, 0.3596, 0.2921], ["Cu", "2a", 0, 0, 0.7926], ["Cu", "2b", 0, 0.5, 0.9907]]}}, "values": {"formation_energy_eV_per_atom": -0.21, "energy_above_hull_meV_per_atom": 95, "cohesive_energy_eV_per_atom": 4.11, "band_gap_eV": 0.0, "states_at_fermi_level_per_eV_per_atom": 0.31, "unenhanced_sommerfeld_coefficient_mJ_per_K2_per_mol_of_atoms": 0.74, "density_g_per_cm3": 10.12, "volume_Å3_per_atom": 14.64, "magnetic_order": "antiferromagnetic", "kind_of_order_is_decided_in_this_method": true, "net_moment_μB_per_formula_unit": 0.0, "dimensions_of_bonding": 3, "is_polar": true, "nearest_neighbours_Å": {"Mn–Pd": 2.54, "Pd–Cu": 2.54}, "neighbours": {"Mn": "9 Pd at 2.54 to 2.70 Å and 1 Cu at 2.74 Å", "Pd1": "3 Cu (1 at 2.54 and 2 at 3.08 Å), 2 Mn at 2.59 Å and 6 Pd (4 at 2.71 and 2 at 2.75 Å)", "Pd2": "3 Cu (1 at 2.56 and 2 at 2.62 Å), 2 Mn at 2.70 Å and 7 Pd at 2.75 to 2.94 Å", "Pd3": "3 Mn (1 at 2.54 and 2 at 2.63 Å), 1 Cu at 2.56 Å and 6 Pd at 2.71 to 2.88 Å", "Pd4": "3 Cu (1 at 2.57 and 2 at 2.61 Å), 3 Mn (1 at 2.63 and 2 at 2.67 Å) and 5 Pd (2 at 2.84, 2 at 2.94 and 1 at 3.08 Å)", "Cu1": "7 Pd (1 at 2.54, 2 at 2.56 and 4 at 2.61 Å), 2 Mn at 2.74 Å and 2 Cu at 2.94 Å", "Cu2": "10 Pd (8 at 2.56 to 2.62 and 2 at 3.08 Å) and 2 Cu at 2.94 Å"}, "lowest_mixture_of_other_formulas": [{"formula": "MnPd3", "space_group": "I4/mmm", "share_of_atoms": 0.509, "formation_energy_eV_per_atom": -0.364, "structure_is_from": "the Materials Project"}, {"formula": "MnPd6Cu5", "space_group": "P2/m", "share_of_atoms": 0.436, "formation_energy_eV_per_atom": -0.217, "structure_is_from": "OQMD"}, {"formula": "MnPd2", "space_group": "Pnma", "share_of_atoms": 0.054, "formation_energy_eV_per_atom": -0.454, "structure_is_from": "the Materials Project"}], "energy_above_that_mixture_meV_per_atom": 95}, "run_times": {"relaxation_and_ground_state": ["The learned potential PET-OMat, first guess at the structure, which DFT may not use (11 atoms): 7 s on 4 vCPUs (Intel Xeon).", "r²SCAN single point, 2 runs (11 atoms, spin-polarised): 35 s (72 k-points) and 67 s (288 k-points, light settings) on 4 vCPUs (Intel Xeon).", "r²SCAN single point, 13 runs (spin-polarised): from 8 s (11 atoms, 300 k-points, light settings) to 78 s (22 atoms, 144 k-points, light settings) on 16 vCPUs, summing to 6.8 min.", "r²SCAN relaxation (11 atoms, 288 k-points, spin-polarised, 6 steps): 37 s on 16 vCPUs (Intel Xeon).", "r²SCAN single point with band energies (11 atoms, 576 k-points, bands at 372 k-points, spin-polarised): 2.2 min on 16 vCPUs (Intel Xeon).", "Together these used 2.7 vCPU-hours."]}}